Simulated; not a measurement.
{"formula": "Gd3ScO6", "space_group": "Cmc2_1", "property": "orbital make-up of the electronic states", "method": {"name": "r²SCAN, with Löwdin's projections of the states", "program": "our DFT code", "known_error": "In our tests on 61 crystals, our DFT code and VASP agreed within 0.05 eV on a centre and 1 point on a share nine times in ten, but another choice of orbitals often changes a share by 10 to 60% of itself, and typically moves a centre by 0.1 eV, or by 0.3 for an early metal's d and 0.7 for a metal's p."}, "notes": ["Our DFT code projects the states on free atoms' orbitals, made orthogonal by Löwdin's method, and our own script averages over energy, so counts and shares are approximate.", "A shell's centre is the mean energy of the middle 80% of its filled states, over all its element's atoms, and its marks are the means around their 10% and 90% points. Its count includes its share of the bonds, so a formally empty shell has one too.", "What a shell has below the lowest energy that is counted, as in the 2s bands of N, O and F, is left out, so its count can be short.", "r²SCAN puts Gd's filled 4f states about 3 eV too high, and its empty ones too low.", "Energies are from the valence-band top, and states are counted down to −12 eV. A shell may have gaps between its marks, so its centre is a mean and needn't be a level. Weight in a distant band can pull a mark far out, and the centre too.", "The shares of the highest filled and the lowest empty state are means over any states that are degenerate with them. Those within 0.3 eV can differ, since a flatter band nearby can outweigh that state.", "The rest of the states lies in shells that aren't named, such as most elements' outer s, or in no orbital, as between the atoms. Most metals' empty p shells aren't projected on, so their neighbours' counts and shares take in part of that weight.", "The d shells of Gd and Sc are wide enough to take in part of the neighbours' states, so their weight in the filled states can be too high.", "These states are calculated without spin–orbit coupling, which would split Gd 4f.", "The remaining notes are on the crystal's structure and ground state.", "The gap in r²SCAN is typically 20 to 30% too narrow, by our tests.", "r²SCAN can choose the wrong magnetic order, or give one to a crystal that really has none."], "caution": "The crystal's structure or ground state is in some doubt; see the notes after the results.", "structure": {"cell": {"a": 9.063, "b": 11.091, "c": 5.597}, "sites": [["Gd", "4a", 0, 0.1033, 0], ["Gd", "8b", 0.1993, 0.3877, 0.0514], ["Sc", "4a", 0, 0.3392, 0.5671], ["O", "4a", 0, 0.2777, 0.2264], ["O", "4a", 0, 0.4827, 0.8234], ["O", "8b", 0.1548, 0.25, 0.7412], ["O", "8b", 0.1599, 0.0135, 0.2743]], "relaxed_in": "r²SCAN", "starting_structure": "a calculated one from the Open Quantum Materials Database"}, "values": {"filled_shells": {"Gd 5d": {"electrons_per_atom": 1.2, "centre_eV": -2.27, "lower_mark_eV": -3.2, "upper_mark_eV": -1.0}, "Gd 4f": {"electrons_per_atom": 7.1, "centre_eV": -2.04, "lower_mark_eV": -2.4, "upper_mark_eV": -1.3}, "Sc 3d": {"electrons_per_atom": 1.3, "centre_eV": -2.2, "lower_mark_eV": -3.2, "upper_mark_eV": -1.0}, "O 2p": {"electrons_per_atom": 4.9, "centre_eV": -1.73, "lower_mark_eV": -3.0, "upper_mark_eV": -0.4}}, "shares_within_0.3_eV_of_the_valence_band_top_percent": {"O 2p": 83, "Gd 4f": 11, "Gd 5d": 2, "Sc 3d": 1, "the rest": 3}, "shares_within_0.3_eV_of_the_conduction_band_bottom_percent": {"Gd 5d": 38, "Sc 3d": 31, "Gd 4f": 17, "O 2p": 9, "the rest": 6}, "shares_of_the_highest_filled_state_percent": {"O 2p": 86, "Gd 4f": 9, "Gd 5d": 1, "Sc 3d": 1, "the rest": 3}, "shares_of_the_lowest_empty_state_percent": {"Gd 5d": 40, "Sc 3d": 32, "Gd 4f": 12, "O 2p": 11, "the rest": 4}}, "ground_state": {"method": "r²SCAN", "program": "our DFT code", "energy_above_hull_meV_per_atom": 58, "magnetic_order": "antiferromagnetic", "kind_of_order_is_decided_in_this_method": false}, "notes_on_the_results": {"notes": ["The remaining notes are on the crystal's structure and ground state.", "The crystal lies 58 meV per atom above another structure of this formula, one built by analogy with a form of Ho₃ScO₆, in space group R-3.", "The magnetic order is undecided, since the lowest states are too close to rank with confidence.", "The gap depends on the order: in r²SCAN and on the same k-points, another state, with a net moment of 7.0 μB per formula unit, has a gap that is 0.08 eV narrower."]}, "run_times": {"this_property": ["Our DFT code, r²SCAN single point with density of states (20 atoms, 80 k-points, 640-point k-mesh for the density of states, spin-polarised): 3.4 min on 16 vCPUs (AMD EPYC)."]}}